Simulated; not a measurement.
{"formula": "Ga2O3", "space_group": "Cmc2_1", "property": "spin–orbit splittings at the band edges", "method": {"name": "r²SCAN with spin–orbit coupling", "program": "dft", "known_error": "In our tests on 11 semiconductors with no atom heavier than tellurium, r²SCAN's split-off energies were typically 5% under the measured ones (in Carrier and Wei, arXiv:cond-mat/0403409), while its gaps are usually too narrow, and its spin splittings have had only one test against measurement (Sakano et al., arXiv:1205.3005)."}, "notes": ["The bands, and so the gap, were made self-consistent with spin–orbit coupling, with no atom moved.", "The remaining notes are on the crystal's structure and ground state.", "The gap in r²SCAN is typically 20 to 30% too narrow, by our tests."], "caution": "The crystal's structure or ground state is in some doubt; see the notes after the results.", "values": {"r²SCAN_gap_without_the_coupling_eV": 3.18, "r²SCAN_gap_with_the_coupling_eV": 3.18, "valence_top_at": "Γ", "conduction_bottom_at": "Γ", "valence_spin_splitting_meV": 0, "valence_spin_splitting_coefficient_α_eV_Å": "under 0.05", "conduction_spin_splitting_meV": 0, "conduction_spin_splitting_coefficient_α_eV_Å": "under 0.05"}, "measured": ["Measured on Ga2O3 (β, C2/m): band gap 4.6 eV.", "Measured on Ga2O3 (monoclinic, C2/m): band gap 4.9 eV.", "Measured on Ga2O3 (phase not stated): band gap 4.6 eV (probably optical gap)."], "structure": {"cell": {"a": 9.959, "b": 5.671, "c": 5.073}, "sites": [["Ga", "8b", 0.1636, 0.1654, 0], ["O", "4a", 0, 0.2419, 0.103], ["O", "8b", 0.2132, 0.1251, 0.6508]], "relaxed_in": "r²SCAN", "starting_structure": "a calculated one from the Alexandria database"}, "ground_state": {"method": "r²SCAN", "program": "dft", "energy_above_hull_meV_per_atom": 98, "magnetic_order": "none"}, "notes_on_the_results": {"notes": ["Without the coupling, neither edge is a threefold level that lies clear of the other bands, so no split-off energy is given.", "Spins at the valence edge: the band's two branches lie within 1 meV of each other. Near Γ they have no splitting that is linear in k, or one with a coefficient under 0.05 eV Å. The fit gives about 0.020, which is too small to be resolved here.", "Spins at the conduction edge: the band's two branches lie within 1 meV of each other. Near Γ they have no splitting that is linear in k, or one with a coefficient under 0.05 eV Å.", "The remaining notes are on the crystal's structure and ground state.", "The crystal lies 98 meV per atom above another structure of this formula, a measured one (COD 2004987) in space group C2/m."]}, "run_times": {"this_property": ["r²SCAN+SOC single point with band energies (10 atoms, 72 k-points, with a search for the band edges over many further k-points): 26 s on 16 vCPUs (Intel Xeon)."]}}